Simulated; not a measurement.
{"formula": "C2H6N4NaO4P", "space_group": "C2/c", "property": "relaxed structure and formation energy", "method": {"name": "r²SCAN+rVV10", "program": "dft", "known_error": "On molecular and organic crystals with hydrogen in our tests, none with a Hubbard U, it put 14 formation energies 0.1 eV per atom below their measured enthalpies, and made volumes 5% too small, on average. Its competing phases and elements may have used any of our builds. Put on one zero, their energies agreed within 0.13 meV per atom in nine of ten, but about one magnetic run in fifty ended in another state."}, "notes": ["A learned potential took the relaxation's first steps, and DFT finished it. No distortion of lower symmetry was looked for, except any that an order of spins or orbitals brings, so the crystal may be unstable against one.", "The hull is built from a list of measured and predicted phases of these elements, in the same method. Most of those were relaxed by a learned potential and then loosely by DFT, which in a few left the potential's cell as it was.", "The formation energy leaves out zero-point energy, which matters with so much hydrogen, and in our tests those of compounds rich in N–H bonds lay 0.06 to 0.19 eV per atom below their measured enthalpies.", "The groups are judged by their atoms' distances, and leave out bonds to metals.", "A label such as O1 counts that element's sites, in the structure's order.", "Our list of phases has no other structure of this formula, so none was compared.", "The gap in r²SCAN+rVV10 is typically 20 to 30% too narrow, by our tests."], "values": {"formation_energy_eV_per_atom": -0.979, "energy_above_hull_meV_per_atom": 38, "cohesive_energy_eV_per_atom": 4.57, "band_gap_eV": 5.39, "gap_is_direct": true, "least_direct_gap_eV": 5.39, "density_g_per_cm3": 2.0, "volume_Å3_per_atom": 9.41, "magnetic_order": "none", "covalent_groups_of_non_metals_per_formula_unit": {"C2H6N4O4P": 1}, "dimensions_of_bonding": 3, "is_polar": false, "nearest_neighbours_Å": {"N–H": 1.01, "C–O": 1.25, "P–O": 1.49, "Na–O": 2.29}, "neighbours": {"Na": "6 O (2 at 2.29, 2 at 2.37 and 2 at 2.42 Å) [NaO₆ octahedron, angles 85 to 95°]", "C": "1 O at 1.25 Å and 2 N at 1.34 and 1.37 Å", "P": "2 O at 1.49 Å (123° apart) and 2 N at 1.70 Å", "O1": "1 P at 1.49 Å and 1 Na at 2.29 Å", "O2": "1 C at 1.25 Å and 2 Na at 2.37 and 2.42 Å", "N1": "2 H at 1.01 Å (122° apart) and 1 C at 1.34 Å", "N2": "1 H at 1.01 Å, 1 C at 1.37 Å and 1 P at 1.70 Å (C–N–P 128°)", "H1 and H2": "1 N at 1.01 Å, facing 1 O at 1.95 to 1.99 Å (N–H···O 138 to 165°)", "H3": "1 N at 1.01 Å, facing 1 O at 2.35 Å (N–H···O 125°)"}, "shortest_distances_of_other_pairs_Å": {"Na–Na": 3.38}, "lowest_mixture_of_other_formulas": [{"formula": "(NH4)7(HPO4)2(PO4)", "space_group": "P2_1", "share_of_atoms": 0.578, "formation_energy_eV_per_atom": -1.047, "structure_is_from": "the Materials Project"}, {"formula": "Na4P2O7", "space_group": "P2_12_12_1", "share_of_atoms": 0.144, "formation_energy_eV_per_atom": -2.452, "structure_is_from": "the Materials Project"}, {"formula": "N2", "space_group": "P4_2/mnm", "share_of_atoms": 0.133, "formation_energy_eV_per_atom": -0.047, "structure_is_from": "the Materials Project"}, {"formula": "C", "share_of_atoms": 0.1}, {"formula": "NaCON", "space_group": "R-3c", "share_of_atoms": 0.044, "formation_energy_eV_per_atom": -1.156, "structure_is_from": "our own calculations"}], "energy_above_that_mixture_meV_per_atom": 38}, "structure": {"cell": {"a": 8.87, "b": 11.625, "c": 6.766, "beta": 103.74}, "sites": [["Na", "4a", 0, 0, 0], ["C", "8f", 0.2068, 0.403, 0.1336], ["P", "4e", 0, 0.2545, 0.25], ["O", "8f", 0.0204, 0.1937, 0.4485], ["O", "8f", 0.1949, 0.0183, 0.816], ["N", "8f", 0.1457, 0.3758, 0.9388], ["N", "8f", 0.1562, 0.3427, 0.2796], ["H", "8f", 0.0852, 0.3012, 0.9098], ["H", "8f", 0.1931, 0.4138, 0.8329], ["H", "8f", 0.2187, 0.3598, 0.4227]], "relaxed_in": "r²SCAN+rVV10", "before_relaxation": {"source": "a calculated one from the Materials Project", "space_group": "C2/c", "cell": {"a": 8.952, "b": 12.099, "c": 7.28, "beta": 102.26}, "sites": [["Na", "4a", 0, 0, 0], ["C", "8f", 0.2042, 0.3984, 0.1384], ["P", "4e", 0, 0.2496, 0.25], ["O", "8f", 0.0224, 0.1907, 0.436], ["O", "8f", 0.194, 0.0291, 0.8132], ["N", "8f", 0.1359, 0.3794, 0.9571], ["N", "8f", 0.155, 0.3351, 0.2721], ["H", "8f", 0.0735, 0.3086, 0.9279], ["H", "8f", 0.1791, 0.4178, 0.8559], ["H", "8f", 0.2218, 0.3456, 0.4031]]}}, "notes_on_the_results": {"notes": ["Through its 6 O, Na shares edges with 2 Na, and corners with 4 C and 2 P. Through its 1 O and 2 N, C shares corners with 2 Na and 1 P. Through its 2 O and 2 N, P shares corners with 2 Na and 2 C.", "The formation energy is relative to bcc Na, graphite, black P (measured enthalpies usually start from red P or else from white P, which lies higher), O₂ molecules, N₂ molecules and H₂ molecules.", "The relaxed crystal is itself among the listed phases, one from the Materials Project, and the Materials Project or the COD lists a sample in its space group.", "No moments survive from a start with parallel spins.", "The band gap is direct, at the zone-boundary point k = (0, 1, 0). Here k is in the reciprocal axes of the conventional cell."]}, "run_times": {"relaxation_and_ground_state": ["The learned potential PET-MAD, first guess at the structure, which DFT may not use (36 atoms): 20 s on 4 vCPUs (AMD EPYC).", "r²SCAN+rVV10 single point, 2 runs (36 atoms): 9 s (30 k-points, spin-polarised) and 11 s (135 k-points) on 16 vCPUs (AMD EPYC).", "r²SCAN+rVV10 relaxation (36 atoms, 30 k-points, 12 steps): 23 s on 16 vCPUs (AMD EPYC).", "r²SCAN+rVV10 single point with band energies, 3 runs (36 atoms, 30 k-points): from 8 s (bands at 21 k-points) to 12 s (bands at 74 k-points) on 16 vCPUs (AMD EPYC), summing to 28 s.", "Together these used 20 vCPU-minutes."]}}